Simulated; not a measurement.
{"formula": "Pd2Au5Al", "space_group": "Pbam", "property": "Bader charges", "method": {"name": "r²SCAN, with Bader's analysis of the density", "program": "our DFT code", "known_error": "In our tests on over 100 crystals, our DFT code's and VASP's mean charges of an element differed by 0.01 e in the median, and by about 0.3 e at most, in perchlorates, where our DFT code's match a calculation with all the electrons."}, "notes": ["Sites are numbered by element in the order of the structure's list, and are given only where an element's atoms differ by 0.05 e or more.", "A Bader charge is not an oxidation state: in a salt it's usually smaller, and in an alloy it also counts how the atoms share the space.", "Our own script averages the atoms' charges, and gives any maximum of the density on a bond between two like atoms of a non-metal or metalloid to those atoms.", "Electrons between the atoms, as in an electride, count as an atom's unless the density has a maximum there.", "The values leave out spin–orbit coupling."], "values": {"mean_charges_e": {"Pd": -0.34, "Au": -0.23, "Al": 1.85}, "charges_of_unlike_sites_e": {"Au1": -0.33, "Au2": -0.17, "Au3": -0.25}, "mean_basin_volumes_Å3": {"Pd": 17.1, "Au": 18.1, "Al": 7.0}}, "structure": {"cell": {"a": 5.701, "b": 11.356, "c": 4.069}, "sites": [["Pd", "4g", 0.2009, 0.3953, 0], ["Au", "2b", 0, 0, 0.5], ["Au", "4g", 0.2073, 0.1348, 0], ["Au", "4h", 0.0287, 0.7394, 0.5], ["Al", "2d", 0, 0.5, 0.5]], "relaxed_in": "r²SCAN", "starting_structure": "a calculated one from the Alexandria database"}, "ground_state": {"method": "r²SCAN", "program": "our DFT code", "energy_above_hull_meV_per_atom": 39, "magnetic_order": "none"}, "run_times": {"this_property": ["Our DFT code, r²SCAN single point with Bader charges (16 atoms, 324 k-points): 23 s on 16 vCPUs (Intel Xeon)."]}}